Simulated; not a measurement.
{"material": "amorphous P₀.₉La₀.₁O₂.₄ on GaN", "family": "amorphous insulators on GaN and silicon carbide", "design": {"channel": "GaN", "host": "P", "guest": "La", "share": 0.1, "nitrogen": 0}, "what": "one periodic stack of amorphous P₀.₉La₀.₁O₂.₄ and GaN(0001), with two interfaces", "formula": "Ga120La3H18N120O86P29", "method": "Quenched from the melt with the learned potential PET-MAD, and partly relaxed in r²SCAN with the channel's inner planes held. The barriers use this stack's line-up, HSE06 edges for the channel, and dielectric-dependent PBE0 edges for the vibrating glass. The channel is two mirrored halves, whose backs are capped with hydrogen and face each other across a gap.", "check_against_measurements": {"summary": "Barriers for holes were compared with 18 photoemission values from three groups, mostly of simple oxides on GaN. A change of insulator within one group's values was 0.63 eV off, against 1.03 eV for predicting no change, but among the metal oxides alone it was hardly better than predicting no change. Barriers for electrons failed the same check (1.6 eV off, no better than no change), and oxynitrides, the interface's own dipole and the other properties are unchecked.", "properties": {"barrier for holes": {"bar": "missed, with an error in a change of 0.63 eV, where 0.5 was allowed and predicting no change gives 1.03", "least_change_taken_as_resolved": "0.65 eV"}}, "failed": {"barrier for electrons": "an error in a change of 1.63 eV, against a bar of 0.50 and 1.60 for predicting no change"}}, "known_limit": "Against 12 measured cases on GaN and SiC, ten of this method's conduction edges were within about 0.8 eV, as often high as low. MgO's was about 3 eV too low, and that of an oxide of Al and Ti 1.5 eV too high. So a change in the barrier for electrons between insulators was no better than predicting none.", "caveats": ["By our own rule, a cell is partly crystallised if its cations' strongest Bragg peak is over half a perfect crystal's. Glassy ones have 0.15 to 0.4 of it, and some lie between.", "The hybrid's gaps of these glasses can miss those of real films by about 2 eV either way. Silica's is 9.9 eV against a measured 8.9 (Afanas'ev and Stesmans, 2000), and MgO's barriers on GaN are 2.3 eV for holes and 0.1 for electrons, against a measured 1.2 and 2.8 (Supardan and colleagues, 2019)."], "quench_ps": 13.8, "partly_crystallised": false, "strongest_bragg_peak_of_the_cations": 0.281, "barriers_ev": {"electrons": 4.637, "holes": 0.83}, "r2scan_gap_at_one_k_point_ev": 0.625, "largest_force_left_ev_angstrom": 0.109, "structure_from_learned_potential": {"lattice_angstrom": [[9.567, 5.524, 0.0], [-9.567, 5.524, 0.0], [0.0, 0.0, 48.167]], "sites_fractional": [["Ga", 0.9966, 0.4959, 0.5826], ["Ga", 0.1654, 0.8303, 0.5832], ["Ga", 0.0043, 0.0011, 0.5828], ["Ga", 0.1605, 0.3302, 0.5809], ["Ga", 0.3447, 0.6682, 0.5831], ["Ga", 0.3368, 0.1725, 0.582], ["Ga", 0.5064, 0.4982, 0.5801], ["Ga", 0.6746, 0.8344, 0.5841], ["Ga", 0.5032, 0.0034, 0.5823], ["Ga", 0.6673, 0.3318, 0.5789], ["Ga", 0.8323, 0.6638, 0.5818], ["Ga", 0.8338, 0.169, 0.5817], ["N", 0.1715, 0.6646, 0.571], ["N", 0.3321, 0.9996, 0.571], ["N", 0.1684, 0.1676, 0.5688], ["N", 0.3344, 0.4969, 0.5697], ["N", 0.5081, 0.8381, 0.5702], ["N", 0.5014, 0.3309, 0.5667], ["N", 0.6691, 0.6685, 0.5688], ["N", 0.8385, 0.003, 0.5701], ["N", 0.6669, 0.164, 0.567], ["N", 0.8351, 0.5003, 0.5682], ["N", 0.9999, 0.8317, 0.5698], ["N", 0.9967, 0.3336, 0.5672], ["Ga", 0.1672, 0.666, 0.5293], ["Ga", 0.3333, 0.0002, 0.5292], ["Ga", 0.1669, 0.1668, 0.5285], ["Ga", 0.3331, 0.4995, 0.5287], ["Ga", 0.5017, 0.8344, 0.529], ["Ga", 0.4999, 0.3326, 0.5272], ["Ga", 0.6673, 0.6674, 0.5283], ["Ga", 0.8342, 0.0007, 0.5291], ["Ga", 0.6668, 0.1659, 0.5276], ["Ga", 0.8341, 0.5001, 0.528], ["Ga", 0.0, 0.8333, 0.5289], ["Ga", 0.9989, 0.3333, 0.5277], ["N", 0.0, 0.5, 0.5153], ["N", 0.1667, 0.8333, 0.5153], ["N", 0.0, 0.0, 0.5153], ["N", 0.1667, 0.3333, 0.5153], ["N", 0.3333, 0.6667, 0.5153], ["N", 0.3333, 0.1667, 0.5153], ["N", 0.5, 0.5, 0.5153], ["N", 0.6667, 0.8333, 0.5153], ["N", 0.5, 0.0, 0.5153], ["N", 0.6667, 0.3333, 0.5153], ["N", 0.8333, 0.6667, 0.5153], ["N", 0.8333, 0.1667, 0.5153], ["Ga", 0.0, 0.5, 0.4747], ["Ga", 0.1667, 0.8333, 0.4747], ["Ga", 0.0, 0.0, 0.4747], ["Ga", 0.1667, 0.3333, 0.4747], ["Ga", 0.3333, 0.6667, 0.4747], ["Ga", 0.3333, 0.1667, 0.4747], ["Ga", 0.5, 0.5, 0.4747], ["Ga", 0.6667, 0.8333, 0.4747], ["Ga", 0.5, 0.0, 0.4747], ["Ga", 0.6667, 0.3333, 0.4747], ["Ga", 0.8333, 0.6667, 0.4747], ["Ga", 0.8333, 0.1667, 0.4747], ["N", 0.1667, 0.6667, 0.4614], ["N", 0.3333, 1.0, 0.4614], ["N", 0.1667, 0.1667, 0.4614], ["N", 0.3333, 0.5, 0.4614], ["N", 0.5, 0.8333, 0.4614], ["N", 0.5, 0.3333, 0.4614], ["N", 0.6667, 0.6667, 0.4614], ["N", 0.8333, 1.0, 0.4614], ["N", 0.6667, 0.1667, 0.4614], ["N", 0.8333, 0.5, 0.4614], ["N", 0.0, 0.8333, 0.4614], ["N", 1.0, 0.3333, 0.4614], ["Ga", 0.1667, 0.6667, 0.4208], ["Ga", 0.3333, 1.0, 0.4208], ["Ga", 0.1667, 0.1667, 0.4208], ["Ga", 0.3333, 0.5, 0.4208], ["Ga", 0.5, 0.8333, 0.4208], ["Ga", 0.5, 0.3333, 0.4208], ["Ga", 0.6667, 0.6667, 0.4208], ["Ga", 0.8333, 1.0, 0.4208], ["Ga", 0.6667, 0.1667, 0.4208], ["Ga", 0.8333, 0.5, 0.4208], ["Ga", 0.0, 0.8333, 0.4208], ["Ga", 1.0, 0.3333, 0.4208], ["N", 0.0, 0.5, 0.4075], ["N", 0.1667, 0.8333, 0.4075], ["N", 0.0, 0.0, 0.4075], ["N", 0.1667, 0.3333, 0.4075], ["N", 0.3333, 0.6667, 0.4075], ["N", 0.3333, 0.1667, 0.4075], ["N", 0.5, 0.5, 0.4075], ["N", 0.6667, 0.8333, 0.4075], ["N", 0.5, 0.0, 0.4075], ["N", 0.6667, 0.3333, 0.4075], ["N", 0.8333, 0.6667, 0.4075], ["N", 0.8333, 0.1667, 0.4075], ["Ga", 0.0, 0.5, 0.3668], ["Ga", 0.1667, 0.8333, 0.3668], ["Ga", 0.0, 0.0, 0.3668], ["Ga", 0.1667, 0.3333, 0.3668], ["Ga", 0.3333, 0.6667, 0.3668], ["Ga", 0.3333, 0.1667, 0.3668], ["Ga", 0.5, 0.5, 0.3668], ["Ga", 0.6667, 0.8333, 0.3668], ["Ga", 0.5, 0.0, 0.3668], ["Ga", 0.6667, 0.3333, 0.3668], ["Ga", 0.8333, 0.6667, 0.3668], ["Ga", 0.8333, 0.1667, 0.3668], ["N", 0.1667, 0.6667, 0.3535], ["N", 0.3333, 1.0, 0.3535], ["N", 0.1667, 0.1667, 0.3535], ["N", 0.3333, 0.5, 0.3535], ["N", 0.5, 0.8333, 0.3535], ["N", 0.5, 0.3333, 0.3535], ["N", 0.6667, 0.6667, 0.3535], ["N", 0.8333, 1.0, 0.3535], ["N", 0.6667, 0.1667, 0.3535], ["N", 0.8333, 0.5, 0.3535], ["N", 0.0, 0.8333, 0.3535], ["N", 1.0, 0.3333, 0.3535], ["H", 0.3333, 1.0, 0.3324], ["H", 0.1667, 0.1667, 0.3324], ["H", 0.3333, 0.5, 0.3324], ["H", 0.5, 0.8333, 0.3324], ["H", 0.6667, 0.6667, 0.3324], ["H", 0.6667, 0.1667, 0.3324], ["H", 0.8333, 0.5, 0.3324], ["H", 0.0, 0.8333, 0.3324], ["H", 1.0, 0.3333, 0.3324], ["Ga", 0.0081, 0.4975, 0.9989], ["Ga", 0.1671, 0.8333, 0.0001], ["Ga", 0.0007, 0.994, 0.0039], ["Ga", 0.1749, 0.3304, 0.0006], ["Ga", 0.3345, 0.6642, 0.9992], ["Ga", 0.3393, 0.1622, 0.9984], ["Ga", 0.5079, 0.504, 0.9978], ["Ga", 0.6723, 0.8347, 0.0012], ["Ga", 0.5021, 0.9939, 0.0026], ["Ga", 0.6646, 0.3263, 0.9966], ["Ga", 0.8362, 0.6634, 0.9996], ["Ga", 0.8393, 0.1627, 0.0016], ["N", 0.1668, 0.6667, 0.0133], ["N", 0.3343, 0.9965, 0.0139], ["N", 0.1715, 0.1613, 0.0125], ["N", 0.3347, 0.4987, 0.0142], ["N", 0.5017, 0.8269, 0.0132], ["N", 0.5017, 0.3322, 0.0119], ["N", 0.6714, 0.6668, 0.0127], ["N", 0.8367, 0.9974, 0.0159], ["N", 0.6718, 0.1645, 0.0133], ["N", 0.8347, 0.4924, 0.0103], ["N", 0.0001, 0.8278, 0.015], ["N", 0.0067, 0.3314, 0.0129], ["Ga", 0.1668, 0.6669, 0.0537], ["Ga", 0.3326, 0.9996, 0.0541], ["Ga", 0.1683, 0.1667, 0.0539], ["Ga", 0.3338, 0.5003, 0.054], ["Ga", 0.4997, 0.8316, 0.054], ["Ga", 0.5003, 0.3335, 0.0529], ["Ga", 0.6669, 0.6662, 0.0535], ["Ga", 0.8333, 0.9996, 0.0553], ["Ga", 0.6677, 0.1673, 0.0538], ["Ga", 0.8332, 0.4982, 0.0527], ["Ga", 0.0, 0.8319, 0.0547], ["Ga", 0.0014, 0.3336, 0.0538], ["N", 0.0, 0.5, 0.0672], ["N", 0.1667, 0.8333, 0.0672], ["N", 0.0, 0.0, 0.0672], ["N", 0.1667, 0.3333, 0.0672], ["N", 0.3333, 0.6667, 0.0672], ["N", 0.3333, 0.1667, 0.0672], ["N", 0.5, 0.5, 0.0672], ["N", 0.6667, 0.8333, 0.0672], ["N", 0.5, 0.0, 0.0672], ["N", 0.6667, 0.3333, 0.0672], ["N", 0.8333, 0.6667, 0.0672], ["N", 0.8333, 0.1667, 0.0672], ["Ga", 0.0, 0.5, 0.1078], ["Ga", 0.1667, 0.8333, 0.1078], ["Ga", 0.0, 0.0, 0.1078], ["Ga", 0.1667, 0.3333, 0.1078], ["Ga", 0.3333, 0.6667, 0.1078], ["Ga", 0.3333, 0.1667, 0.1078], ["Ga", 0.5, 0.5, 0.1078], ["Ga", 0.6667, 0.8333, 0.1078], ["Ga", 0.5, 0.0, 0.1078], ["Ga", 0.6667, 0.3333, 0.1078], ["Ga", 0.8333, 0.6667, 0.1078], ["Ga", 0.8333, 0.1667, 0.1078], ["N", 0.1667, 0.6667, 0.1211], ["N", 0.3333, 1.0, 0.1211], ["N", 0.1667, 0.1667, 0.1211], ["N", 0.3333, 0.5, 0.1211], ["N", 0.5, 0.8333, 0.1211], ["N", 0.5, 0.3333, 0.1211], ["N", 0.6667, 0.6667, 0.1211], ["N", 0.8333, 1.0, 0.1211], ["N", 0.6667, 0.1667, 0.1211], ["N", 0.8333, 0.5, 0.1211], ["N", 0.0, 0.8333, 0.1211], ["N", 1.0, 0.3333, 0.1211], ["Ga", 0.1667, 0.6667, 0.1618], ["Ga", 0.3333, 1.0, 0.1618], ["Ga", 0.1667, 0.1667, 0.1618], ["Ga", 0.3333, 0.5, 0.1618], ["Ga", 0.5, 0.8333, 0.1618], ["Ga", 0.5, 0.3333, 0.1618], ["Ga", 0.6667, 0.6667, 0.1618], ["Ga", 0.8333, 1.0, 0.1618], ["Ga", 0.6667, 0.1667, 0.1618], ["Ga", 0.8333, 0.5, 0.1618], ["Ga", 0.0, 0.8333, 0.1618], ["Ga", 1.0, 0.3333, 0.1618], ["N", 0.0, 0.5, 0.1751], ["N", 0.1667, 0.8333, 0.1751], ["N", 0.0, 0.0, 0.1751], ["N", 0.1667, 0.3333, 0.1751], ["N", 0.3333, 0.6667, 0.1751], ["N", 0.3333, 0.1667, 0.1751], ["N", 0.5, 0.5, 0.1751], ["N", 0.6667, 0.8333, 0.1751], ["N", 0.5, 0.0, 0.1751], ["N", 0.6667, 0.3333, 0.1751], ["N", 0.8333, 0.6667, 0.1751], ["N", 0.8333, 0.1667, 0.1751], ["Ga", 0.0, 0.5, 0.2157], ["Ga", 0.1667, 0.8333, 0.2157], ["Ga", 0.0, 0.0, 0.2157], ["Ga", 0.1667, 0.3333, 0.2157], ["Ga", 0.3333, 0.6667, 0.2157], ["Ga", 0.3333, 0.1667, 0.2157], ["Ga", 0.5, 0.5, 0.2157], ["Ga", 0.6667, 0.8333, 0.2157], ["Ga", 0.5, 0.0, 0.2157], ["Ga", 0.6667, 0.3333, 0.2157], ["Ga", 0.8333, 0.6667, 0.2157], ["Ga", 0.8333, 0.1667, 0.2157], ["N", 0.1667, 0.6667, 0.229], ["N", 0.3333, 1.0, 0.229], ["N", 0.1667, 0.1667, 0.229], ["N", 0.3333, 0.5, 0.229], ["N", 0.5, 0.8333, 0.229], ["N", 0.5, 0.3333, 0.229], ["N", 0.6667, 0.6667, 0.229], ["N", 0.8333, 1.0, 0.229], ["N", 0.6667, 0.1667, 0.229], ["N", 0.8333, 0.5, 0.229], ["N", 0.0, 0.8333, 0.229], ["N", 1.0, 0.3333, 0.229], ["H", 0.3333, 1.0, 0.2501], ["H", 0.1667, 0.1667, 0.2501], ["H", 0.3333, 0.5, 0.2501], ["H", 0.5, 0.8333, 0.2501], ["H", 0.6667, 0.6667, 0.2501], ["H", 0.6667, 0.1667, 0.2501], ["H", 0.8333, 0.5, 0.2501], ["H", 0.0, 0.8333, 0.2501], ["H", 1.0, 0.3333, 0.2501], ["O", 0.6066, 0.8419, 0.8528], ["P", 0.0684, 0.404, 0.6345], ["P", 0.6125, 0.525, 0.934], ["O", 0.5014, 0.1852, 0.7422], ["P", 0.1422, 0.7998, 0.6525], ["O", 0.5242, 0.0367, 0.6211], ["O", 0.0725, 0.9904, 0.8133], ["O", 0.8194, 0.2446, 0.8533], ["O", 0.357, 0.8839, 0.8873], ["O", 0.3628, 0.7469, 0.8318], ["O", 0.0704, 0.3778, 0.6644], ["P", 0.3569, 0.5797, 0.6391], ["O", 0.2921, 0.6999, 0.9628], ["O", 0.0731, 0.8217, 0.7604], ["O", 0.7512, 0.4594, 0.66], ["La", 0.7702, 0.8399, 0.8857], ["P", 0.9717, 0.7107, 0.7777], ["O", 0.8035, 0.064, 0.7978], ["O", 0.7844, 0.1507, 0.6197], ["O", 0.6798, 0.579, 0.8722], ["O", 0.9666, 0.4437, 0.6208], ["O", 0.1395, 0.8706, 0.9627], ["O", 0.7503, 0.391, 0.7495], ["O", 0.8829, 0.7002, 0.9622], ["O", 0.6107, 0.0121, 0.763], ["P", 0.8482, 0.0014, 0.9519], ["O", 0.7477, 0.681, 0.6586], ["O", 0.3806, 0.1489, 0.9606], ["O", 0.5794, 0.4453, 0.7505], ["O", 0.6718, 0.1998, 0.6608], ["O", 0.0747, 0.5357, 0.8223], ["O", 0.8498, 0.62, 0.6185], ["O", 0.24, 0.7724, 0.667], ["P", 0.6335, 0.9775, 0.7907], ["O", 0.891, 0.8293, 0.8485], ["O", 0.3621, 0.2256, 0.6194], ["O", 0.0543, 0.4873, 0.9615], ["O", 0.1193, 0.8341, 0.8469], ["O", 0.4527, 0.3683, 0.6639], ["O", 0.9138, 0.9332, 0.6607], ["P", 0.8333, 0.6107, 0.6494], ["O", 0.8915, 0.1424, 0.9656], ["O", 0.9723, 0.9641, 0.9636], ["P", 0.5157, 0.8366, 0.8298], ["P", 0.4528, 0.1733, 0.7098], ["O", 0.4883, 0.9915, 0.9646], ["O", 0.4398, 0.4319, 0.9272], ["O", 0.9071, 0.3274, 0.7918], ["P", 0.7226, 0.2365, 0.8789], ["O", 0.6781, 0.4539, 0.9159], ["O", 0.5825, 0.0941, 0.874], ["O", 0.069, 0.0193, 0.6192], ["P", 0.5906, 0.3097, 0.7619], ["O", 0.7693, 0.8338, 0.6173], ["O", 0.1523, 0.4751, 0.7766], ["O", 0.253, 0.5041, 0.9304], ["P", 0.962, 0.2383, 0.8602], ["O", 0.2808, 0.3694, 0.7516], ["O", 0.8646, 0.0084, 0.9217], ["O", 0.1454, 0.9416, 0.6613], ["O", 0.3332, 0.4316, 0.6282], ["P", 0.7438, 0.5008, 0.8841], ["O", 0.5862, 0.9254, 0.9095], ["La", 0.1503, 0.6726, 0.8686], ["P", 0.6612, 0.1691, 0.629], ["O", 0.5643, 0.9975, 0.818], ["O", 0.0717, 0.3744, 0.8708], ["O", 0.0657, 0.3416, 0.7296], ["O", 0.9808, 0.6858, 0.6625], ["O", 0.4428, 0.5773, 0.9665], ["O", 0.8131, 0.6338, 0.7665], ["O", 0.9916, 0.8432, 0.9187], ["P", 0.0182, 0.8657, 0.831], ["O", 0.95, 0.7222, 0.8086], ["O", 0.9214, 0.0968, 0.87], ["O", 0.4869, 0.0937, 0.9197], ["O", 0.1415, 0.7995, 0.6208], ["O", 0.712, 0.8832, 0.9639], ["O", 0.6539, 0.8501, 0.6627], ["P", 0.7302, 0.3341, 0.6811], ["O", 0.2447, 0.3271, 0.9636], ["O", 0.1441, 0.6448, 0.9187], ["O", 0.0787, 0.2946, 0.6162], ["O", 0.6398, 0.2523, 0.9599], ["P", 0.7593, 0.8295, 0.6494], ["O", 0.428, 0.0443, 0.697], ["P", 0.141, 0.3525, 0.756], ["O", 0.7901, 0.2552, 0.9057], ["P", 0.4363, 0.3691, 0.6337], ["O", 0.3775, 0.586, 0.6693], ["O", 0.5761, 0.2771, 0.7911], ["O", 0.8559, 0.3635, 0.6955], ["P", 0.7421, 0.5293, 0.7416], ["O", 0.6747, 0.3458, 0.8707], ["P", 0.0375, 0.4883, 0.7937], ["P", 0.3437, 0.4589, 0.9474], ["O", 0.661, 0.6702, 0.9252], ["O", 0.7839, 0.5907, 0.7143], ["O", 0.0402, 0.2144, 0.7757], ["P", 0.5002, 0.1235, 0.9516], ["O", 0.2106, 0.555, 0.6278], ["O", 0.0094, 0.2356, 0.8265], ["O", 0.5854, 0.8212, 0.7998], ["O", 0.3486, 0.2225, 0.71], ["La", 0.2497, 0.3525, 0.6956], ["P", 0.938, 0.205, 0.7986], ["P", 0.4984, 0.9802, 0.8986], ["O", 0.62, 0.4889, 0.9643], ["P", 0.0704, 0.0227, 0.6507], ["O", 0.9942, 0.5729, 0.775], ["P", 0.9997, 0.8342, 0.949], ["P", 0.1796, 0.5915, 0.9436], ["O", 0.5609, 0.4769, 0.6161], ["O", 0.5995, 0.3073, 0.6977], ["O", 0.6651, 0.2976, 0.6162], ["O", 0.4511, 0.6901, 0.6178], ["O", 0.8984, 0.5617, 0.8835], ["O", 0.135, 0.1587, 0.665]]}, "structure_after_r2scan": {"lattice_angstrom": [[9.567, 5.524, 0.0], [-9.567, 5.524, 0.0], [0.0, 0.0, 48.167]], "sites_fractional": [["Ga", 0.9927, 0.4949, 0.5824], ["Ga", 0.1614, 0.8294, 0.5839], ["Ga", 0.0011, 0.0006, 0.5829], ["Ga", 0.1561, 0.3291, 0.5817], ["Ga", 0.3402, 0.6678, 0.5831], ["Ga", 0.3339, 0.1728, 0.5826], ["Ga", 0.5029, 0.4981, 0.5806], ["Ga", 0.6714, 0.8339, 0.584], ["Ga", 0.4995, 0.002, 0.5827], ["Ga", 0.6647, 0.3313, 0.5794], ["Ga", 0.8296, 0.6632, 0.582], ["Ga", 0.8312, 0.1688, 0.5828], ["N", 0.168, 0.6645, 0.5711], ["N", 0.3286, 0.9992, 0.5713], ["N", 0.1654, 0.1674, 0.5691], ["N", 0.3309, 0.4963, 0.5699], ["N", 0.5047, 0.8368, 0.5703], ["N", 0.4992, 0.3313, 0.5671], ["N", 0.6662, 0.6676, 0.5689], ["N", 0.8355, 0.0029, 0.5703], ["N", 0.6643, 0.1633, 0.5674], ["N", 0.8319, 0.4997, 0.5682], ["N", 0.9968, 0.8312, 0.5698], ["N", 0.9934, 0.3329, 0.5671], ["Ga", 0.1667, 0.6661, 0.5294], ["Ga", 0.3327, 0.0001, 0.5294], ["Ga", 0.1666, 0.167, 0.5287], ["Ga", 0.3325, 0.4992, 0.5289], ["Ga", 0.5014, 0.8344, 0.5291], ["Ga", 0.4997, 0.3327, 0.5276], ["Ga", 0.667, 0.6672, 0.5284], ["Ga", 0.8339, 0.0011, 0.5293], ["Ga", 0.6668, 0.1659, 0.5279], ["Ga", 0.8336, 0.5, 0.5281], ["Ga", 0.9996, 0.8332, 0.529], ["Ga", 0.9985, 0.333, 0.5278], ["N", 0.0, 0.5, 0.5153], ["N", 0.1667, 0.8333, 0.5153], ["N", 0.0, 0.0, 0.5153], ["N", 0.1667, 0.3333, 0.5153], ["N", 0.3333, 0.6667, 0.5153], ["N", 0.3333, 0.1667, 0.5153], ["N", 0.5, 0.5, 0.5153], ["N", 0.6667, 0.8333, 0.5153], ["N", 0.5, 0.0, 0.5153], ["N", 0.6667, 0.3333, 0.5153], ["N", 0.8333, 0.6667, 0.5153], ["N", 0.8333, 0.1667, 0.5153], ["Ga", 0.0, 0.5, 0.4747], ["Ga", 0.1667, 0.8333, 0.4747], ["Ga", 0.0, 0.0, 0.4747], ["Ga", 0.1667, 0.3333, 0.4747], ["Ga", 0.3333, 0.6667, 0.4747], ["Ga", 0.3333, 0.1667, 0.4747], ["Ga", 0.5, 0.5, 0.4747], ["Ga", 0.6667, 0.8333, 0.4747], ["Ga", 0.5, 0.0, 0.4747], ["Ga", 0.6667, 0.3333, 0.4747], ["Ga", 0.8333, 0.6667, 0.4747], ["Ga", 0.8333, 0.1667, 0.4747], ["N", 0.1667, 0.6667, 0.4614], ["N", 0.3333, 1.0, 0.4614], ["N", 0.1667, 0.1667, 0.4614], ["N", 0.3333, 0.5, 0.4614], ["N", 0.5, 0.8333, 0.4614], ["N", 0.5, 0.3333, 0.4614], ["N", 0.6667, 0.6667, 0.4614], ["N", 0.8333, 1.0, 0.4614], ["N", 0.6667, 0.1667, 0.4614], ["N", 0.8333, 0.5, 0.4614], ["N", 0.0, 0.8333, 0.4614], ["N", 1.0, 0.3333, 0.4614], ["Ga", 0.1667, 0.6667, 0.4208], ["Ga", 0.3333, 1.0, 0.4208], ["Ga", 0.1667, 0.1667, 0.4208], ["Ga", 0.3333, 0.5, 0.4208], ["Ga", 0.5, 0.8333, 0.4208], ["Ga", 0.5, 0.3333, 0.4208], ["Ga", 0.6667, 0.6667, 0.4208], ["Ga", 0.8333, 1.0, 0.4208], ["Ga", 0.6667, 0.1667, 0.4208], ["Ga", 0.8333, 0.5, 0.4208], ["Ga", 0.0, 0.8333, 0.4208], ["Ga", 1.0, 0.3333, 0.4208], ["N", 0.0, 0.5, 0.4075], ["N", 0.1667, 0.8333, 0.4075], ["N", 0.0, 0.0, 0.4075], ["N", 0.1667, 0.3333, 0.4075], ["N", 0.3333, 0.6667, 0.4075], ["N", 0.3333, 0.1667, 0.4075], ["N", 0.5, 0.5, 0.4075], ["N", 0.6667, 0.8333, 0.4075], ["N", 0.5, 0.0, 0.4075], ["N", 0.6667, 0.3333, 0.4075], ["N", 0.8333, 0.6667, 0.4075], ["N", 0.8333, 0.1667, 0.4075], ["Ga", 0.0, 0.5, 0.3668], ["Ga", 0.1667, 0.8333, 0.3668], ["Ga", 0.0, 0.0, 0.3668], ["Ga", 0.1667, 0.3333, 0.3668], ["Ga", 0.3333, 0.6667, 0.3668], ["Ga", 0.3333, 0.1667, 0.3668], ["Ga", 0.5, 0.5, 0.3668], ["Ga", 0.6667, 0.8333, 0.3668], ["Ga", 0.5, 0.0, 0.3668], ["Ga", 0.6667, 0.3333, 0.3668], ["Ga", 0.8333, 0.6667, 0.3668], ["Ga", 0.8333, 0.1667, 0.3668], ["N", 0.1667, 0.6667, 0.3535], ["N", 0.3333, 1.0, 0.3535], ["N", 0.1667, 0.1667, 0.3535], ["N", 0.3333, 0.5, 0.3535], ["N", 0.5, 0.8333, 0.3535], ["N", 0.5, 0.3333, 0.3535], ["N", 0.6667, 0.6667, 0.3535], ["N", 0.8333, 1.0, 0.3535], ["N", 0.6667, 0.1667, 0.3535], ["N", 0.8333, 0.5, 0.3535], ["N", 0.0, 0.8333, 0.3535], ["N", 1.0, 0.3333, 0.3535], ["H", 0.3333, 1.0, 0.3324], ["H", 0.1667, 0.1667, 0.3324], ["H", 0.3333, 0.5, 0.3324], ["H", 0.5, 0.8333, 0.3324], ["H", 0.6667, 0.6667, 0.3324], ["H", 0.6667, 0.1667, 0.3324], ["H", 0.8333, 0.5, 0.3324], ["H", 0.0, 0.8333, 0.3324], ["H", 1.0, 0.3333, 0.3324], ["Ga", 0.0084, 0.5021, 0.999], ["Ga", 0.1679, 0.8361, 1.0], ["Ga", 0.001, 0.9969, 0.0039], ["Ga", 0.175, 0.3343, 0.0004], ["Ga", 0.3362, 0.6676, 0.9983], ["Ga", 0.3396, 0.1663, 0.9988], ["Ga", 0.5079, 0.5089, 0.9976], ["Ga", 0.6727, 0.8391, 0.0012], ["Ga", 0.5022, 0.9978, 0.0018], ["Ga", 0.6651, 0.3299, 0.9973], ["Ga", 0.8364, 0.6672, 0.9993], ["Ga", 0.8403, 0.1669, 0.0019], ["N", 0.1679, 0.6698, 0.0135], ["N", 0.3349, 0.9997, 0.0138], ["N", 0.1717, 0.1651, 0.0124], ["N", 0.3353, 0.5012, 0.0144], ["N", 0.5017, 0.8309, 0.013], ["N", 0.5028, 0.3368, 0.0121], ["N", 0.6721, 0.6712, 0.0127], ["N", 0.8378, 0.0012, 0.0161], ["N", 0.6722, 0.1673, 0.0133], ["N", 0.8348, 0.4964, 0.0105], ["N", 0.0007, 0.8309, 0.015], ["N", 0.0074, 0.3359, 0.013], ["Ga", 0.167, 0.6673, 0.0535], ["Ga", 0.3327, 0.9998, 0.0539], ["Ga", 0.1685, 0.1673, 0.0537], ["Ga", 0.3339, 0.5007, 0.0539], ["Ga", 0.4993, 0.8321, 0.0537], ["Ga", 0.5005, 0.3343, 0.0528], ["Ga", 0.667, 0.6668, 0.0534], ["Ga", 0.8333, 1.0, 0.0553], ["Ga", 0.6675, 0.1674, 0.0537], ["Ga", 0.8333, 0.499, 0.0526], ["Ga", 0.0001, 0.8322, 0.0546], ["Ga", 0.0017, 0.3344, 0.0537], ["N", 0.0, 0.5, 0.0672], ["N", 0.1667, 0.8333, 0.0672], ["N", 0.0, 0.0, 0.0672], ["N", 0.1667, 0.3333, 0.0672], ["N", 0.3333, 0.6667, 0.0672], ["N", 0.3333, 0.1667, 0.0672], ["N", 0.5, 0.5, 0.0672], ["N", 0.6667, 0.8333, 0.0672], ["N", 0.5, 0.0, 0.0672], ["N", 0.6667, 0.3333, 0.0672], ["N", 0.8333, 0.6667, 0.0672], ["N", 0.8333, 0.1667, 0.0672], ["Ga", 0.0, 0.5, 0.1078], ["Ga", 0.1667, 0.8333, 0.1078], ["Ga", 0.0, 0.0, 0.1078], ["Ga", 0.1667, 0.3333, 0.1078], ["Ga", 0.3333, 0.6667, 0.1078], ["Ga", 0.3333, 0.1667, 0.1078], ["Ga", 0.5, 0.5, 0.1078], ["Ga", 0.6667, 0.8333, 0.1078], ["Ga", 0.5, 0.0, 0.1078], ["Ga", 0.6667, 0.3333, 0.1078], ["Ga", 0.8333, 0.6667, 0.1078], ["Ga", 0.8333, 0.1667, 0.1078], ["N", 0.1667, 0.6667, 0.1211], ["N", 0.3333, 1.0, 0.1211], ["N", 0.1667, 0.1667, 0.1211], ["N", 0.3333, 0.5, 0.1211], ["N", 0.5, 0.8333, 0.1211], ["N", 0.5, 0.3333, 0.1211], ["N", 0.6667, 0.6667, 0.1211], ["N", 0.8333, 1.0, 0.1211], ["N", 0.6667, 0.1667, 0.1211], ["N", 0.8333, 0.5, 0.1211], ["N", 0.0, 0.8333, 0.1211], ["N", 1.0, 0.3333, 0.1211], ["Ga", 0.1667, 0.6667, 0.1618], ["Ga", 0.3333, 1.0, 0.1618], ["Ga", 0.1667, 0.1667, 0.1618], ["Ga", 0.3333, 0.5, 0.1618], ["Ga", 0.5, 0.8333, 0.1618], ["Ga", 0.5, 0.3333, 0.1618], ["Ga", 0.6667, 0.6667, 0.1618], ["Ga", 0.8333, 1.0, 0.1618], ["Ga", 0.6667, 0.1667, 0.1618], ["Ga", 0.8333, 0.5, 0.1618], ["Ga", 0.0, 0.8333, 0.1618], ["Ga", 1.0, 0.3333, 0.1618], ["N", 0.0, 0.5, 0.1751], ["N", 0.1667, 0.8333, 0.1751], ["N", 0.0, 0.0, 0.1751], ["N", 0.1667, 0.3333, 0.1751], ["N", 0.3333, 0.6667, 0.1751], ["N", 0.3333, 0.1667, 0.1751], ["N", 0.5, 0.5, 0.1751], ["N", 0.6667, 0.8333, 0.1751], ["N", 0.5, 0.0, 0.1751], ["N", 0.6667, 0.3333, 0.1751], ["N", 0.8333, 0.6667, 0.1751], ["N", 0.8333, 0.1667, 0.1751], ["Ga", 0.0, 0.5, 0.2157], ["Ga", 0.1667, 0.8333, 0.2157], ["Ga", 0.0, 0.0, 0.2157], ["Ga", 0.1667, 0.3333, 0.2157], ["Ga", 0.3333, 0.6667, 0.2157], ["Ga", 0.3333, 0.1667, 0.2157], ["Ga", 0.5, 0.5, 0.2157], ["Ga", 0.6667, 0.8333, 0.2157], ["Ga", 0.5, 0.0, 0.2157], ["Ga", 0.6667, 0.3333, 0.2157], ["Ga", 0.8333, 0.6667, 0.2157], ["Ga", 0.8333, 0.1667, 0.2157], ["N", 0.1667, 0.6667, 0.229], ["N", 0.3333, 1.0, 0.229], ["N", 0.1667, 0.1667, 0.229], ["N", 0.3333, 0.5, 0.229], ["N", 0.5, 0.8333, 0.229], ["N", 0.5, 0.3333, 0.229], ["N", 0.6667, 0.6667, 0.229], ["N", 0.8333, 1.0, 0.229], ["N", 0.6667, 0.1667, 0.229], ["N", 0.8333, 0.5, 0.229], ["N", 0.0, 0.8333, 0.229], ["N", 1.0, 0.3333, 0.229], ["H", 0.3333, 1.0, 0.2501], ["H", 0.1667, 0.1667, 0.2501], ["H", 0.3333, 0.5, 0.2501], ["H", 0.5, 0.8333, 0.2501], ["H", 0.6667, 0.6667, 0.2501], ["H", 0.6667, 0.1667, 0.2501], ["H", 0.8333, 0.5, 0.2501], ["H", 0.0, 0.8333, 0.2501], ["H", 1.0, 0.3333, 0.2501], ["O", 0.6022, 0.8668, 0.8513], ["P", 0.0426, 0.3903, 0.6343], ["P", 0.6106, 0.5468, 0.9335], ["O", 0.4774, 0.1774, 0.7427], ["P", 0.1206, 0.7905, 0.6529], ["O", 0.5123, 0.0311, 0.6215], ["O", 0.082, 0.0152, 0.8111], ["O", 0.8191, 0.275, 0.8533], ["O", 0.3585, 0.9058, 0.8864], ["O", 0.3566, 0.7618, 0.8306], ["O", 0.0348, 0.359, 0.664], ["P", 0.3303, 0.5734, 0.6398], ["O", 0.2862, 0.7141, 0.9632], ["O", 0.0246, 0.8283, 0.7559], ["O", 0.7259, 0.4537, 0.6607], ["La", 0.7667, 0.8654, 0.8838], ["P", 0.9412, 0.722, 0.776], ["O", 0.7981, 0.091, 0.8023], ["O", 0.7714, 0.1467, 0.6206], ["O", 0.6813, 0.608, 0.8717], ["O", 0.9434, 0.431, 0.6197], ["O", 0.139, 0.879, 0.9633], ["O", 0.7227, 0.3883, 0.7508], ["O", 0.8836, 0.7057, 0.962], ["O", 0.6275, 0.0531, 0.7634], ["P", 0.848, 0.0089, 0.9521], ["O", 0.7347, 0.6805, 0.6596], ["O", 0.3788, 0.1587, 0.961], ["O", 0.5453, 0.4329, 0.7536], ["O", 0.6555, 0.1956, 0.6615], ["O", 0.069, 0.5659, 0.8205], ["O", 0.8266, 0.6114, 0.6188], ["O", 0.2207, 0.7658, 0.6672], ["P", 0.6333, 0.0065, 0.7911], ["O", 0.8978, 0.8684, 0.8473], ["O", 0.3477, 0.2253, 0.6198], ["O", 0.0509, 0.4997, 0.9613], ["O", 0.1121, 0.8474, 0.8444], ["O", 0.4326, 0.3672, 0.6645], ["O", 0.8936, 0.935, 0.6612], ["P", 0.8127, 0.6038, 0.6497], ["O", 0.8945, 0.1502, 0.966], ["O", 0.9683, 0.9676, 0.964], ["P", 0.5083, 0.8568, 0.8284], ["P", 0.4264, 0.1678, 0.7108], ["O", 0.4906, 0.0047, 0.964], ["O", 0.4381, 0.4555, 0.9267], ["O", 0.8971, 0.3505, 0.7929], ["P", 0.7197, 0.2644, 0.8784], ["O", 0.6757, 0.477, 0.9151], ["O", 0.5805, 0.1213, 0.8734], ["O", 0.0512, 0.0115, 0.6198], ["P", 0.5637, 0.2994, 0.7633], ["O", 0.7486, 0.8288, 0.6185], ["O", 0.1362, 0.4961, 0.7746], ["O", 0.2496, 0.5212, 0.9304], ["P", 0.9644, 0.2754, 0.8609], ["O", 0.2659, 0.3874, 0.7515], ["O", 0.8638, 0.0168, 0.922], ["O", 0.118, 0.9283, 0.6621], ["O", 0.3126, 0.428, 0.6283], ["P", 0.743, 0.5273, 0.8834], ["O", 0.5908, 0.9522, 0.9081], ["La", 0.1483, 0.6929, 0.868], ["P", 0.6477, 0.1649, 0.6297], ["O", 0.5508, 0.0165, 0.8172], ["O", 0.0709, 0.4155, 0.8706], ["O", 0.0468, 0.3478, 0.7294], ["O", 0.9609, 0.6721, 0.6625], ["O", 0.4364, 0.5936, 0.9672], ["O", 0.7771, 0.6281, 0.7685], ["O", 0.9941, 0.8543, 0.9189], ["P", 0.0192, 0.8913, 0.8289], ["O", 0.9339, 0.7456, 0.8068], ["O", 0.9293, 0.1387, 0.8723], ["O", 0.4853, 0.1117, 0.9196], ["O", 0.1194, 0.7909, 0.6211], ["O", 0.7101, 0.8946, 0.9644], ["O", 0.6325, 0.8412, 0.6642], ["P", 0.7074, 0.3293, 0.682], ["O", 0.2438, 0.3425, 0.9632], ["O", 0.1398, 0.6624, 0.9191], ["O", 0.0593, 0.2842, 0.6159], ["O", 0.6382, 0.2656, 0.9603], ["P", 0.7401, 0.8259, 0.6505], ["O", 0.3929, 0.0364, 0.6979], ["P", 0.1255, 0.3691, 0.7557], ["O", 0.7851, 0.2836, 0.9055], ["P", 0.4174, 0.3682, 0.6343], ["O", 0.3504, 0.5791, 0.67], ["O", 0.5501, 0.2625, 0.7923], ["O", 0.8336, 0.3654, 0.6969], ["P", 0.7056, 0.5226, 0.7437], ["O", 0.6715, 0.3729, 0.8698], ["P", 0.0253, 0.5125, 0.7925], ["P", 0.3404, 0.4764, 0.9473], ["O", 0.6617, 0.6933, 0.9255], ["O", 0.7395, 0.5829, 0.7161], ["O", 0.0287, 0.2358, 0.7766], ["P", 0.4997, 0.1365, 0.9515], ["O", 0.1828, 0.5429, 0.6288], ["O", 0.0118, 0.2688, 0.8274], ["O", 0.5823, 0.8477, 0.7983], ["O", 0.3278, 0.2241, 0.7118], ["La", 0.2278, 0.3506, 0.6969], ["P", 0.9325, 0.2318, 0.8003], ["P", 0.5, 0.0041, 0.8975], ["O", 0.6144, 0.5053, 0.9637], ["P", 0.0511, 0.0169, 0.6513], ["O", 0.9767, 0.5921, 0.7737], ["P", 0.0001, 0.8413, 0.9489], ["P", 0.1751, 0.6069, 0.9436], ["O", 0.5437, 0.4778, 0.6174], ["O", 0.5741, 0.2974, 0.6979], ["O", 0.649, 0.2918, 0.6166], ["O", 0.4243, 0.688, 0.6193], ["O", 0.8968, 0.5857, 0.8833], ["O", 0.1217, 0.1537, 0.6651]]}, "definitions": "The barrier for holes is the channel's valence edge less the insulator's, and that for electrons is the insulator's conduction edge less the channel's. By our own rule, the glass's valence edge passes over one filled level for every 20 anions, which in oxides usually puts it 0.2 to 0.7 eV under the highest, and with nitrogen can put it further. Its conduction edge passes over up to as many empty levels that are spread over fewer than ten atoms.", "run_times": ["r²SCAN and HSE06 on the channel's crystal (4 atoms): 11 s on 16 vCPUs (Intel Xeon).", "melt, quench and vibrations of the glass with PET-MAD, 6 runs (109 atoms): 1,582 to 3,627 s each on 4 vCPUs (AMD EPYC).", "r²SCAN relaxation of the glass in the DFT code, 6 runs (109 atoms): 420 to 854 s each on 16 vCPUs (AMD EPYC, Intel Xeon).", "levels of the glass in the DFT code, once with HSE06 and twice with dielectric-dependent PBE0, 6 runs (109 atoms): 390 to 1,161 s each on 16 vCPUs (Intel Xeon).", "melt and quench of the insulator on the channel with PET-MAD, 10 runs (286 atoms): 1,241 to 1,899 s each on 16 vCPUs (AMD EPYC).", "r²SCAN relaxation of the stack in the DFT code, 10 runs (376 atoms): 629 to 1,102 s each on 16 vCPUs (Intel Xeon)."]}